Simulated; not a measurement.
{"formula": "KNaFe2Cl6", "space_group": "C2/c", "property": "orbital make-up of the electronic states", "method": {"name": "r²SCAN+U+rVV10 (U = 2.5 eV on Fe), with Löwdin's projections of the states", "program": "our DFT code", "known_error": "In our tests on eleven compounds of Cr to Ni, VASP's U, which acts on other orbitals than our DFT code's, gave the d states 1 to 9 points more of the valence edge, in one made the lowest empty state another band's, and moved the d states' centre up by up to 0.4 eV and the anion's p down by up to 0.6 in the five where those were compared, while another choice of orbitals often changes a share by 10 to 60% of itself."}, "notes": ["Our DFT code projects the states on free atoms' orbitals, made orthogonal by Löwdin's method, and our own script averages over energy, so counts and shares are approximate.", "A shell's centre is the mean energy of the middle 80% of its filled states, over all its element's atoms, and its marks are the means around their 10% and 90% points. Its count includes its share of the bonds, so a formally empty shell has one too.", "Energies are from the valence-band top, and states are counted down to −12 eV, or −17 for K 3p and Cl 3p. A shell may have gaps between its marks, so its centre is a mean and needn't be a level. Weight in a distant band can pull a mark far out, and the centre too.", "The U lowers the filled states of the shell that it acts on and raises the empty ones, so these figures depend on its size.", "The shares of the highest filled and the lowest empty state are means over any states that are degenerate with them. Those within 0.3 eV can differ, since a flatter band nearby can outweigh that state.", "The rest of the states lies in shells that aren't named, such as most elements' outer s, or in no orbital, as between the atoms. Most metals' empty p shells aren't projected on, so their neighbours' counts and shares take in part of that weight.", "The remaining notes are on the crystal's structure and ground state.", "In our tests on five chlorides and bromides, the gap in r²SCAN with a U was up to 1.5 eV too narrow.", "r²SCAN+U+rVV10 can choose the wrong magnetic order, or give one to a crystal that really has none."], "caution": "The crystal's structure or ground state is in some doubt; see the notes after the results.", "values": {"filled_shells": {"K 3p": {"electrons_per_atom": 6.0, "centre_eV": -12.21, "lower_mark_eV": -12.2, "upper_mark_eV": -12.2}, "Fe 3d": {"electrons_per_atom": 6.2, "centre_eV": -3.51, "lower_mark_eV": -5.2, "upper_mark_eV": -0.4}, "Cl 3p": {"electrons_per_atom": 5.7, "centre_eV": -2.45, "lower_mark_eV": -4.2, "upper_mark_eV": -1.3}}, "shares_within_0.3_eV_of_the_valence_band_top_percent": {"Fe 3d": 80, "Cl 3p": 18, "the rest": 1}, "shares_within_0.3_eV_of_the_conduction_band_bottom_percent": {"Fe 3d": 88, "Cl 3p": 7, "the rest": 5}, "shares_of_the_highest_filled_state_percent": {"Fe 3d": 79, "Cl 3p": 20, "the rest": 1}, "shares_of_the_lowest_empty_state_percent": {"Fe 3d": 88, "Cl 3p": 6, "the rest": 6}}, "structure": {"cell": {"a": 13.348, "b": 11.186, "c": 7.035, "beta": 102.44}, "sites": [["K", "4e", 0, 0.1718, 0.25], ["Na", "4e", 0, 0.5901, 0.25], ["Fe", "8f", 0.2217, 0.1022, 0.7371], ["Cl", "8f", 0.1076, 0.4021, 0.1276], ["Cl", "8f", 0.1417, 0.0401, -0.0009], ["Cl", "8f", 0.1464, 0.278, 0.6249]], "relaxed_in": "r²SCAN+U+rVV10 (U = 2.5 eV on Fe)", "starting_structure": "a calculated one from the Alexandria database"}, "ground_state": {"method": "r²SCAN+U+rVV10", "program": "our DFT code", "energy_above_hull_meV_per_atom": 54, "magnetic_order": "antiferromagnetic"}, "notes_on_the_results": {"notes": ["The highest energy at which K 3p holds most of the states is −12.18 eV, and the next band begins 6.90 eV above that.", "The remaining notes are on the crystal's structure and ground state.", "The electrons with a U may settle in several states, and this is the lowest that a search found in this cell."]}, "run_times": {"this_property": ["Our DFT code, r²SCAN+U+rVV10 single point with density of states (20 atoms, 36 k-points, 392-point k-mesh for the density of states, spin-polarised): 9.4 min on 16 vCPUs (Intel Xeon)."]}}